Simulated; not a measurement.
{"formula": "Ti3Ni4P4", "space_group": "Pm", "property": "surface energy and work function", "of": {"face": "(0 0 1)", "terminations": ["half a plane of P, with Ni at 0.43 Å, Ni at 1.24 Å, P at 1.64 Å and Ti at 2.01 Å beneath it as cut", "half a plane of P, with Ti at 1.31 Å beneath it as cut"]}, "method": {"name": "r²SCAN on a slab", "program": "dft", "known_error": "In our r²SCAN tests, work functions were 0.2 eV too low on average and up to 0.7 (37 faces of 16 crystals), and five elements' mean surface energies within 21% of measurement; compounds' are untested."}, "notes": ["The slab has no spin, so any moment that Ni would take up at the face is left out.", "The surface stress is rough: in our test on one face of a metal, it went from 0.8 to 1.9 N/m with the mesh and the thickness.", "The cut leaves half of one plane on each side, and a face that ends in a whole plane can have very different values.", "The slab's two sides differ, so its energy and stress are their means, and any pair of numbers is in the order of the terminations.", "The slab is bare and stoichiometric. A learned potential (PET-OMat) chose its cut and starting positions, from which r²SCAN relaxed it, with its middle held. A reconstruction may have been missed, and no other thickness was tried."], "values": {"mean_surface_energy_J_per_m2": 1.92, "work_function_eV": [4.85, 4.99], "mean_tensile_surface_stress_averaged_over_directions_N_per_m": 0.6, "outer_atoms_move_out_from_slab_middle_A": [{"P": -0.08}, {"P": -0.04}]}, "structure": {"cell": {"a": 5.988, "b": 3.542, "c": 6.785, "beta": 90.17}, "sites": [["Ti", "1a", 0, 0, 0], ["Ti", "1a", 0.4955, 0, 0.85], ["Ti", "1b", 0.5505, 0.5, 0.4887], ["Ni", "1a", 0.3922, 0, 0.2319], ["Ni", "1a", 0.8859, 0, 0.6092], ["Ni", "1b", 0.1685, 0.5, 0.7271], ["Ni", "1b", 0.6647, 0.5, 0.1121], ["P", "1a", 0.2579, 0, 0.5403], ["P", "1a", 0.7781, 0, 0.2955], ["P", "1b", 0.2845, 0.5, 0.0544], ["P", "1b", 0.7908, 0.5, 0.7966]], "relaxed_in": "r²SCAN", "starting_structure": "a calculated one from the Open Quantum Materials Database", "slab": {"atoms": 44, "thickness_A": 13.6, "surface_cell": {"a": 6.96, "b": 6.96, "gamma": 61.2}}}, "ground_state": {"method": "r²SCAN", "program": "dft", "energy_above_hull_meV_per_atom": 0, "magnetic_order": "none"}, "notes_on_the_results": {"notes": ["The cut breaks 14.1 Ni–P (2.22 to 2.35 Å), 14.1 Ti–Ni (2.65 to 2.66 Å) and 7.1 Ti–P (2.41 to 2.59 Å) bonds per nm², for the two new faces together.", "Another cut of this face gives 1.93 J/m², as the mean of its two sides."]}, "run_times": {"this_property": ["The learned potential PET-OMat, first guess at the structure, which DFT may not use (11 atoms): 11 s on 4 vCPUs (Intel Xeon).", "The learned potential PET-OMat, screening and relaxations of candidate slabs, 3 runs (at most 112 atoms): from 61 s (1 face) to 6.3 min (14 faces) on 16 vCPUs (AMD EPYC), summing to 8.6 min.", "r²SCAN relaxation in a fixed cell, 6 runs (cell with vacuum, 5 steps): from 33 s (22 atoms, 66 k-points) to 1.9 min (33 atoms, 44 k-points) on 16 vCPUs, summing to 7.1 min.", "r²SCAN single point, 12 runs: from 16 s (11 atoms, 1,408 k-points) to 4.3 min (66 atoms, 48 k-points, cell with vacuum) on 16 vCPUs, summing to 18 min.", "Together these used 8.9 vCPU-hours.", "These runs were for 6 cuts of its faces together."]}}